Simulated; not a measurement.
{"formula": "YRu2Al2B", "space_group": "P4/mmm", "property": "Bader charges", "method": {"name": "r²SCAN, with Bader's analysis of the density", "program": "our DFT code", "known_error": "In our tests on over 100 crystals, our DFT code's and VASP's mean charges of an element differed by 0.01 e in the median, and by about 0.3 e at most, in perchlorates, where our DFT code's match a calculation with all the electrons."}, "notes": ["A Bader charge is not an oxidation state: in a salt it's usually smaller, and in an alloy it also counts how the atoms share the space.", "Our own script averages the atoms' charges, and gives any maximum of the density on a bond between two like atoms of a non-metal or metalloid to those atoms.", "Electrons between the atoms, as in an electride, count as an atom's unless the density has a maximum there."], "structure": {"cell": {"a": 4.175, "c": 5.44}, "sites": [["Y", "1a", 0, 0, 0], ["Ru", "2e", 0, 0.5, 0.5], ["Al", "2h", 0.5, 0.5, 0.2403], ["B", "1b", 0, 0, 0.5]], "relaxed_in": "r²SCAN", "starting_structure": "a calculated one, made by putting other elements into a structure from the Materials Project or the Crystallography Open Database and relaxing it with the learned potential PET-OMat"}, "values": {"mean_charges_e": {"Y": 1.73, "Ru": -1.66, "Al": 1.02, "B": -0.43}, "mean_basin_volumes_Å3": {"Y": 15.8, "Ru": 22.7, "Al": 12.2, "B": 9.2}}, "ground_state": {"method": "r²SCAN", "program": "our DFT code", "energy_above_hull_meV_per_atom": 3, "magnetic_order": "none"}, "run_times": {"this_property": ["Our DFT code, r²SCAN single point with Bader charges (6 atoms, 864 k-points): 14 s on 4 vCPUs (AMD EPYC)."]}}